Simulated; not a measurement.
{"title": "On MgF₂(110), one Mg atom takes 2 NMe₂ in exchange for the surface's halide", "sort": "ligand exchange", "process": "A model of a step in thermal atomic layer etching. Materials and reagents are varied systematically, so this pair needn't be a known or workable etch.", "surface": "MgF₂(110). The reacting atom is one of the top Mg atoms, chosen for its low coordination. It starts with 5 F as neighbours, of which no F is terminal.", "notation": "Each energy is that of its equation's right side less the left, so it's negative where energy is released. What isn't in square brackets is a gas. NMe₂ is dimethylamide.", "series": [{"series": "On fluorides and fluorinated surfaces, a metal atom takes 2 NMe₂ in exchange for the surface's halide", "what_changes": "the surface", "here": "MgF₂(110)"}, {"series": "On the (110) face of a rutile difluoride, a metal atom takes 2 NMe₂ in exchange for the surface's halide", "what_changes": "the compound", "here": "MgF₂"}, {"series": "On MgF₂(110), one Mg atom takes 2 of an anionic ligand in exchange for the surface's halide", "what_changes": "the ligand", "here": "NMe₂"}, {"series": "On MgF₂(110), one Mg atom takes one NMe₂ after another", "what_changes": "their number", "here": 2}, {"series": "On fluorides and fluorinated surfaces, a metal atom takes as many NMe₂ as its valence", "what_changes": "the surface", "here": "MgF₂(110)"}], "method": {"slab": "The slab was cut from the crystal, at r²SCAN+rVV10's lattice, as a stoichiometric and nonpolar one whose ending the learned potential PET-MAD chose. Both its sides were relaxed in r²SCAN+rVV10 before its lowest atoms were held. For this record DFT relaxed all but the 40 held atoms of the slab's 144 (Mg₄₈F₉₆), in a periodic cell of 13.02 by 13.78 Å at 62° (1.58 nm²) that is 30 Å high.", "dft": "Plane-wave PAW DFT in our DFT code, with a cutoff of 570 eV (around which the plane waves fade out), the Γ point alone, Gaussian smearing of 0.02 eV and a dipole correction. Each gas is one molecule in a box, at the same cutoff. Structures were converged on r²SCAN+rVV10's own forces, to 0.03 eV/Å unless a doubt says otherwise, by our optimiser, in which a learned potential only chooses the next point. Each energy is then a single point with a search for lower electronic states, magnetic ones included. The values in HSE06-D3(BJ), rev-vdW-DF2, RPBE and ωB97M-V are such single points on r²SCAN+rVV10's structures, and not those methods' own minima or saddles. RPBE has no dispersion term, so can put a state that dispersion binds, as it does a large adsorbed molecule, far too high.", "search": "Each changed surface was searched with the potential PET-MAD-S 1.6, learned from r²SCAN without spin, with D3(BJ) added, in 144 to 528 relaxations from random starts, short hot dynamics, ligands placed anew and hops of anions. Only forms in which every ligand is whole and bonded to the reacting atom, and no other metal atom has moved by over 1.6 Å, were counted. Those counts include a deeper search, from new starts and with more moves of anions, for the surface with 2 NMe₂ on its Mg atom and 2 F fewer and the surface without its Mg atom and 2 F. The vacancy was also searched without the limit on moves. More starts were then made from these states' forms and their relatives' (with other ligands, or more or fewer, on this slab or a like one), and most were first relaxed and ranked with a second learned potential. Such a start led DFT to the given form of [the surface with 2 NMe₂ on its Mg atom and 2 F fewer]. This record's counts and times leave out that ranking, and the starts that weren't kept. Molecules' shapes and spins were searched with the learned potential OrbMol-v2. DFT relaxed the lowest one or few of each, and its own lowest is given. A lower form may exist.", "crystal": "The bulk crystal is MgF₂ in the space group P4_2/mnm, relaxed in r²SCAN+rVV10, with a 5×5×7 mesh of k-points."}, "known_errors": ["This sort missed our check against the temperatures at which chlorosilanes and TiCl₄ begin to etch fluoride powders, which tests only an order. Over 17 cases, the energy of an atom's whole removal from one flat face in r²SCAN+rVV10 put 28 of 38 like pairs (74%) in the measured order, where the mark was 75% and chance gives 50%. Those cases rest on seven slabs, and no other ligand or sort of surface was tested.", "A search with twice the effort and another seed led DFT to a form of one of the changed surfaces over 0.1 eV lower in 11 of 46 repeated cases (by up to 1.33 eV). Those repeats were made without any deeper search. On halides, slabs with 1.5 to 2.1 times the atoms changed 12 cases' energies by 0.076 eV on average (2.1% of their mean size), and by at most 0.22. VASP, on the same structures and where it found the same total moments, changed 26 cases' energies by 0.035 eV on average (1.3% of their mean size), and by at most 0.18. A finer k-mesh changed 24 cases' energies by 0.007 eV on average (0.2% of their mean size), and by at most 0.08.", "With two or more ligands on the atom, one search alone can miss a far lower form. ", "Molecules and crystals passed our check of the changes between like cases, against measured or tabulated enthalpies, which include the vibrations that these energies lack. r²SCAN+rVV10's mean errors, with their shares of the enthalpies' mean size, were 0.17 eV (5%) for 19 sublimations of halides, 0.10 eV (9%) for 13 gaseous dimers and adducts, 0.31 eV (33%) for 9 gas reactions that each exchange two to four F for Cl (half of it from InF₃ alone) and 0.33 eV (35%) for 4 reactions that form gaseous acetylacetonates. In the first two groups its values mostly lie above the enthalpies. On r²SCAN+rVV10's structures the four shares were 4, 8, 50 and 52% in HSE06-D3(BJ); 11, 10, 39 and 46% in rev-vdW-DF2; 43, 42, 41 and 53% in RPBE; 4, 5, 35 and 24% in ωB97M-V.", "Energies are electronic ones, extrapolated to no smearing, with no zero-point, thermal or entropy terms and no spin–orbit coupling. They hold for this slab and coverage, and the slab's size wasn't varied for this case.", "These are differences between minima. No barrier was calculated, nor any decomposition of the ligands, and each gas is the one written molecule, though some would condense or form larger ones."], "values": [{"quantity": "energy to take up the last ligand from its acid", "definition": "[the surface with 1 NMe₂ on its Mg atom and 1 F fewer] + HNMe₂ → [the surface with 2 NMe₂ on its Mg atom and 2 F fewer] + HF", "eV": {"r²SCAN+rVV10": 2.63, "HSE06-D3(BJ)": 2.43, "rev-vdW-DF2": 2.44, "RPBE": 2.62, "ωB97M-V": 2.54}, "agreement": "The 4 methods with dispersion agree on the sign, and span 0.20 eV, or 8% of r²SCAN+rVV10's value. RPBE, without dispersion, has the same sign as r²SCAN+rVV10."}, {"quantity": "energy for the atom to leave with its ligands", "definition": "[the surface with 2 NMe₂ on its Mg atom and 2 F fewer] → [the surface without its Mg atom and 2 F] + Mg(NMe₂)₂", "eV": {"r²SCAN+rVV10": 4.0, "HSE06-D3(BJ)": 3.91, "rev-vdW-DF2": 3.37, "RPBE": 1.7, "ωB97M-V": 3.87}, "agreement": "The 4 methods with dispersion agree on the sign, and span 0.63 eV, or 16% of r²SCAN+rVV10's value. RPBE, without dispersion, has the same sign as r²SCAN+rVV10."}, {"quantity": "energy for the atom to leave as its plain halide", "definition": "[the starting surface] → [the surface without its Mg atom and 2 F] + MgF₂", "eV": {"r²SCAN+rVV10": 6.21, "HSE06-D3(BJ)": 5.95, "rev-vdW-DF2": 5.42, "RPBE": 4.37, "ωB97M-V": 5.95}, "agreement": "The 4 methods with dispersion agree on the sign, and span 0.79 eV, or 13% of r²SCAN+rVV10's value. RPBE, without dispersion, has the same sign as r²SCAN+rVV10."}, {"quantity": "energy of the whole removal from this site", "definition": "[the starting surface] + 2 HNMe₂ → [the surface without its Mg atom and 2 F] + Mg(NMe₂)₂ + 2 HF", "eV": {"r²SCAN+rVV10": 9.12, "HSE06-D3(BJ)": 8.73, "rev-vdW-DF2": 8.24, "RPBE": 7.26, "ωB97M-V": 8.83}, "agreement": "The 4 methods with dispersion agree on the sign, and span 0.88 eV, or 10% of r²SCAN+rVV10's value. RPBE, without dispersion, has the same sign as r²SCAN+rVV10."}, {"quantity": "energy of the vacancy's healing", "definition": "[the surface without its Mg atom and 2 F] → [the surface without its Mg atom and 2 F, with its other metal atoms free to change sites]", "eV": {"HSE06-D3(BJ)": -0.99, "rev-vdW-DF2": -1.0, "RPBE": -0.99, "ωB97M-V": -1.03}}, {"quantity": "energy of the whole removal from the bulk crystal", "definition": "[one Mg atom's share of the bulk crystal] + 2 HNMe₂ → Mg(NMe₂)₂ + 2 HF", "eV": {"r²SCAN+rVV10": 7.29, "HSE06-D3(BJ)": 7.01, "rev-vdW-DF2": 6.63, "RPBE": 5.92, "ωB97M-V": 7.06}, "agreement": "The 4 methods with dispersion agree on the sign, and span 0.66 eV, or 9% of r²SCAN+rVV10's value. RPBE, without dispersion, has the same sign as r²SCAN+rVV10."}, {"quantity": "energy to take up the last ligand from another reagent", "definition": "[the surface with 1 NMe₂ on its Mg atom and 1 F fewer] + Ga(NMe₂)₃ → [the surface with 2 NMe₂ on its Mg atom and 2 F fewer] + GaF(NMe₂)₂", "eV": {"r²SCAN+rVV10": 1.89, "HSE06-D3(BJ)": 1.74, "rev-vdW-DF2": 1.75, "RPBE": 1.71, "ωB97M-V": 1.85}, "agreement": "The 4 methods with dispersion agree on the sign, and span 0.15 eV, or 8% of r²SCAN+rVV10's value. RPBE, without dispersion, has the same sign as r²SCAN+rVV10."}, {"quantity": "energy of the whole removal from this site by that reagent", "definition": "[the starting surface] + 2 Ga(NMe₂)₃ → [the surface without its Mg atom and 2 F] + Mg(NMe₂)₂ + 2 GaF(NMe₂)₂", "eV": {"r²SCAN+rVV10": 7.65, "HSE06-D3(BJ)": 7.36, "rev-vdW-DF2": 6.85, "RPBE": 5.43, "ωB97M-V": 7.44}, "agreement": "The 4 methods with dispersion agree on the sign, and span 0.80 eV, or 10% of r²SCAN+rVV10's value. RPBE, without dispersion, has the same sign as r²SCAN+rVV10."}], "notes": ["In the search for the surface with 2 NMe₂ on its Mg atom and 2 F fewer, the learned potential met a form 0.78 eV below the given one, in which a ligand was no longer bonded to the reacting atom, and which DFT didn't calculate. That form was passed over, so the state may be metastable.", "With 2 NMe₂, the Mg atom has moved 3.4 Å from its site, and is already partly removed.", "The energies of leaving and removal are to the vacancy at the atom's own site. Adding the energy of healing gives them once its neighbours have moved."], "states": {"about": "All of these are r²SCAN+rVV10's, unless a key names another method. An atom's number is its place in the cell, and a bonded neighbour is any atom within about 1.3 times the sum of the covalent radii. A slab's gap and edges are those of the whole thin slab at its k-points, surface states and underside included, so they aren't the material's own. Where a molecule has no bound empty level, its LUMO is a state of its box. The dipole is the whole cell's, and is positive where its positive end is on top. Numbers differ from state to state. Positions are those of the reacting atom, its ligands and their bonded neighbours, or of the atoms around a vacancy, with the vacuum along +z.", "each": [{"state": "the starting surface", "formula": "Mg₄₈F₉₆", "bonded_neighbours_Å": {"Mg47": "F111 1.91, F96 1.96, F128 1.96, F121 1.96, F118 1.96"}, "bonds_that_tie_it_to_the_surface_Å": {"Mg47": [1.91, 1.96, 1.96, 1.96, 1.96]}, "bader_charges_e": {"Mg47": 1.8}, "gap_eV": {"r²SCAN+rVV10": 6.8, "HSE06-D3(BJ)": 8.13}, "band_edges_from_the_vacuum_eV": {"r²SCAN+rVV10": {"highest_filled": -9.19, "lowest_empty": -2.39}, "HSE06-D3(BJ)": {"highest_filled": -10.33, "lowest_empty": -2.2}}, "dipole_e_Å": 0.01, "positions_Å": "Mg47 3.25 3.04 13.72; F96 2.03 4.55 13.90; F111 3.25 3.04 11.81; F118 4.48 1.52 13.90; F121 4.49 4.55 13.90; F128 2.03 1.52 13.91"}, {"state": "the surface with 1 NMe₂ on its Mg atom and 1 F fewer", "formula": "Mg₄₈C₂H₆NF₉₅", "other_starts_relaxed_by_dft_lie_higher_by_eV": [0.07, 0.24, 0.41], "bonded_neighbours_Å": {"Mg47": "F111 2.03, F118 2.04, F96 2.04, F128 2.06, F121 2.08, N144 2.14"}, "bonds_that_tie_it_to_the_surface_Å": {"Mg47": [2.03, 2.04, 2.04, 2.06, 2.08]}, "ligands'_bonds_to_metal_atoms_Å": ["NMe₂: N144–Mg20 2.26, N144–Mg47 2.14"], "rise_from_its_starting_place_Å": 0.15, "bader_charges_e": {"Mg47": 1.78, "N144": -1.36, "sum over the ligands": -0.83}, "gap_eV": {"r²SCAN+rVV10": 3.38, "HSE06-D3(BJ)": 4.25}, "dipole_e_Å": 0.23}, {"state": "the surface with 2 NMe₂ on its Mg atom and 2 F fewer", "formula": "Mg₄₈C₄H₁₂N₂F₉₄", "other_starts_relaxed_by_dft_lie_higher_by_eV": [0.22, 0.22, 0.29, 0.38], "bonded_neighbours_Å": {"Mg47": "F131 1.93, F118 1.96, N152 1.98, N143 2.16, C145 2.36"}, "bonds_that_tie_it_to_the_surface_Å": {"Mg47": [1.93, 1.96]}, "ligands'_bonds_to_metal_atoms_Å": ["NMe₂: N143–Mg34 2.27, N143–Mg36 2.31, N143–Mg47 2.16, C145–Mg47 2.36", "NMe₂: N152–Mg46 2.23, N152–Mg47 1.98"], "rise_from_its_starting_place_Å": 2.07, "bader_charges_e": {"Mg47": 1.74, "N143": -1.37, "N152": -1.41, "sum over the ligands": -1.65}, "gap_eV": {"r²SCAN+rVV10": 3.46, "HSE06-D3(BJ)": 4.3}, "band_edges_from_the_vacuum_eV": {"r²SCAN+rVV10": {"highest_filled": -5.05, "lowest_empty": -1.59}, "HSE06-D3(BJ)": {"highest_filled": -5.72, "lowest_empty": -1.42}}, "dipole_e_Å": 0.95, "positions_Å": "Mg34 6.63 1.57 13.67; Mg36 6.46 4.57 13.92; Mg46 3.18 0.05 13.93; Mg47 5.15 1.09 15.79; F118 4.72 1.29 13.90; F131 6.59 0.01 15.12; N143 6.31 2.89 15.49; C144 7.44 3.02 16.43; C145 5.12 3.41 16.20; H146 7.67 4.07 16.65; H147 7.24 2.53 17.40; H148 8.34 2.54 16.03; H149 4.95 2.90 17.18; H150 5.21 4.47 16.47; H151 4.22 3.32 15.58; N152 3.50 0.04 16.13; C153 3.57 -1.31 16.69; C154 2.42 0.76 16.81; H155 4.43 -1.86 16.29; H156 3.67 -1.31 17.78; H157 2.65 -1.89 16.47; H158 2.30 1.76 16.39; H159 1.45 0.25 16.69; H160 2.60 0.85 17.89"}, {"state": "HNMe₂", "formula": "C₂H₇N", "bonded_neighbours_Å": {"H1": "N2 1.01"}, "bader_charges_e": {"H1": 0.34, "N2": -1.03}}, {"state": "HF", "formula": "HF", "bonded_neighbours_Å": {"H1": "F2 0.92"}, "bader_charges_e": {"H1": 0.72, "F2": -0.72}}, {"state": "the surface without its Mg atom and 2 F", "formula": "Mg₄₇F₉₄", "other_starts_relaxed_by_dft_lie_higher_by_eV": [0.09, 0.3], "bonded_neighbours_Å": {"F109": "Mg31 1.88, Mg29 1.89", "F94": "Mg47 1.87, Mg22 1.88", "F116": "Mg46 1.85, Mg34 1.88", "F125": "Mg20 1.86, Mg46 1.88", "Mg47": "F94 1.87, F131 1.89, F112 1.94, F97 2.03, F121 2.07", "Mg36": "F130 1.87, F131 1.88, F117 1.92, F119 2.04, F118 2.06", "Mg22": "F94 1.88, F127 1.89, F96 1.94, F126 1.98, F95 2.09", "Mg20": "F125 1.86, F133 1.90, F124 1.94, F126 1.99, F93 2.02"}, "gap_eV": {"r²SCAN+rVV10": 6.23, "HSE06-D3(BJ)": 7.53}, "dipole_e_Å": 0.28, "positions_Å": "Mg20 -0.02 1.34 13.72; Mg22 0.05 4.73 13.71; Mg36 6.48 4.38 13.76; Mg47 3.29 5.99 13.79; F94 1.91 4.73 13.98; F109 3.29 3.06 11.81; F116 4.62 1.34 13.96; F125 1.82 1.34 13.99"}, {"state": "Mg(NMe₂)₂", "formula": "MgC₄H₁₂N₂", "bonded_neighbours_Å": {"Mg1": "N11 1.90, N2 1.90"}, "bader_charges_e": {"Mg1": 1.69, "N2": -1.44, "N11": -1.44}, "homo_lumo_gap_eV": {"r²SCAN+rVV10": 3.13, "HSE06-D3(BJ)": 3.74}, "positions_Å": "Mg1 8.30 8.32 10.00; N2 8.66 7.88 8.19; C3 7.76 8.10 7.08; C4 9.88 7.26 7.72; H5 7.48 7.16 6.57; H6 8.19 8.75 6.31; H7 6.82 8.57 7.41; H8 9.69 6.29 7.24; H9 10.58 7.08 8.54; H10 10.40 7.89 6.98; N11 7.95 8.76 11.81; C12 7.34 7.87 12.77; C13 8.26 10.03 12.43; H14 6.41 8.28 13.18; H15 8.00 7.67 13.63; H16 7.10 6.90 12.32; H17 7.35 10.53 12.83; H18 8.72 10.73 11.72; H19 8.95 9.92 13.28"}, {"state": "MgF₂", "formula": "MgF₂", "bonded_neighbours_Å": {"Mg1": "F3 1.74, F2 1.74"}, "bader_charges_e": {"Mg1": 1.78, "F3": -0.89}}, {"state": "the surface without its Mg atom and 2 F, with its other metal atoms free to change sites", "formula": "Mg₄₇F₉₄", "bonded_neighbours_Å": {"Mg22": "F95 1.91, F110 1.92, F120 1.97, F117 1.98, F127 1.99", "F110": "Mg22 1.92, Mg29 1.98, Mg31 1.99", "F117": "Mg46 1.95, Mg22 1.98, Mg34 2.05", "F95": "Mg22 1.91, Mg47 1.91", "F127": "Mg46 1.99, Mg22 1.99, Mg20 2.01", "F120": "Mg22 1.97, Mg47 1.97, Mg36 1.98", "Mg20": "F94 1.87, F133 1.90, F126 1.96, F93 2.01, F127 2.01", "Mg24": "F97 1.87, F128 1.90, F100 1.96, F99 2.01, F98 2.01"}, "gap_eV": {"r²SCAN+rVV10": 6.66, "HSE06-D3(BJ)": 7.96}, "dipole_e_Å": 0.46}, {"state": "Ga(NMe₂)₃", "formula": "GaC₆H₁₈N₃", "bonded_neighbours_Å": {"Ga1": "N11 1.81, N20 1.81, N2 1.81"}, "bader_charges_e": {"Ga1": 1.65, "N20": -1.27}}, {"state": "GaF(NMe₂)₂", "formula": "GaC₄H₁₂N₂F", "bonded_neighbours_Å": {"Ga1": "F2 1.76, N3 1.79, N12 1.79"}, "bader_charges_e": {"Ga1": 1.75, "F2": -0.75, "N12": -1.28}}]}, "run_times": ["r²SCAN+rVV10 relaxation in our DFT code, with the learned potential PET-MAD choosing the steps, 14 runs (141 to 160 atoms): 34 to 399 s each on 16 vCPUs (AMD EPYC, Intel Xeon, Intel Xeon 6975P-C).", "r²SCAN+rVV10 single point in our DFT code, with a search for lower electronic states, 14 runs (141 to 160 atoms): 56 to 454 s each on 16 vCPUs (AMD EPYC, AMD EPYC 9755, Intel Xeon, Intel Xeon 6975P-C).", "search for low forms with the learned potential PET-MAD and D3(BJ), 7 runs (141 to 160 atoms): 1,454 to 3,923 s each on 16 vCPUs (AMD EPYC, Intel Xeon).", "search for low forms with the learned potential PET-MAD and D3(BJ) (144 atoms): 3,133 s on 32 vCPUs (AMD EPYC).", "rev-vdW-DF2 single point in our DFT code, with a search for lower electronic states, 5 runs (141 to 160 atoms): 37 to 147 s each on 16 vCPUs (AMD EPYC, AMD EPYC 9755, Intel Xeon 6975P-C).", "RPBE single point in our DFT code, with a search for lower electronic states, 5 runs (141 to 160 atoms): 31 to 119 s each on 16 vCPUs (AMD EPYC, AMD EPYC 9755, Intel Xeon).", "HSE06-D3(BJ) single point in our DFT code, with a search for lower electronic states, 3 runs (144 to 160 atoms): 17 to 22 s each on one H100.", "ωB97M-V single point in our DFT code, with a search for lower electronic states, 3 runs (141 to 144 atoms): 32 to 34 s each on one H200.", "ωB97M-V single point in our DFT code, with a search for lower electronic states, 2 runs (152 to 160 atoms): 40 s each on one H100.", "search for a molecule's low forms with the learned potential OrbMol-v2, 6 runs (2 to 28 atoms): 16 to 105 s each on 8 vCPUs (AMD EPYC, Intel Xeon).", "r²SCAN+rVV10 relaxation of a molecule in our DFT code, with the learned potential OrbMol-v2 choosing the steps, 6 runs (2 to 28 atoms): 12 to 39 s each on 16 vCPUs (AMD EPYC).", "r²SCAN+rVV10 single point of a molecule in our DFT code, with a search for lower electronic states, 4 runs (2 to 19 atoms): 31 to 159 s each on 8 vCPUs (AMD EPYC, Intel Xeon).", "rev-vdW-DF2 single point of a molecule in our DFT code, with a search for lower electronic states, 4 runs (2 to 19 atoms): 17 to 119 s each on 8 vCPUs (AMD EPYC, Intel Xeon).", "RPBE single point of a molecule in our DFT code, with a search for lower electronic states, 4 runs (2 to 19 atoms): 9 to 25 s each on 8 vCPUs (AMD EPYC, Intel Xeon).", "HSE06-D3(BJ) single point of a molecule in our DFT code, with a search for lower electronic states, 3 runs (2 to 10 atoms): 19 to 29 s each on 8 vCPUs (AMD EPYC).", "ωB97M-V single point of a molecule in our DFT code, with a search for lower electronic states, 3 runs (2 to 10 atoms): 62 to 83 s each on 8 vCPUs (AMD EPYC).", "HSE06-D3(BJ) single point in our DFT code, with a search for lower electronic states, 2 runs (141 atoms): 14 to 17 s each on one H200.", "HSE06-D3(BJ) single point of a molecule in our DFT code, with a search for lower electronic states (19 atoms): 89 s on 16 vCPUs (Intel Xeon).", "ωB97M-V single point of a molecule in our DFT code, with a search for lower electronic states (19 atoms): 246 s on 16 vCPUs (Intel Xeon).", "r²SCAN+rVV10 single point of a molecule in our DFT code, with a search for lower electronic states, 2 runs (20 to 28 atoms): 36 to 44 s each on 16 vCPUs (AMD EPYC).", "rev-vdW-DF2 single point of a molecule in our DFT code, with a search for lower electronic states, 2 runs (20 to 28 atoms): 24 s each on 16 vCPUs (AMD EPYC).", "RPBE single point of a molecule in our DFT code, with a search for lower electronic states, 2 runs (20 to 28 atoms): 15 to 16 s each on 16 vCPUs (AMD EPYC).", "HSE06-D3(BJ) single point of a molecule in our DFT code, with a search for lower electronic states, 2 runs (20 to 28 atoms): 13 to 15 s each on one H200.", "ωB97M-V single point of a molecule in our DFT code, with a search for lower electronic states, 2 runs (20 to 28 atoms): 17 to 29 s each on one H200.", "r²SCAN+rVV10 single point of the bulk crystal in our DFT code, with a search for lower electronic states (6 atoms): 4 s on 16 vCPUs (AMD EPYC).", "rev-vdW-DF2 single point of the bulk crystal in our DFT code, with a search for lower electronic states (6 atoms): 4 s on 16 vCPUs (AMD EPYC).", "RPBE single point of the bulk crystal in our DFT code, with a search for lower electronic states (6 atoms): 3 s on 16 vCPUs (AMD EPYC).", "HSE06-D3(BJ) single point of the bulk crystal in our DFT code, with a search for lower electronic states (6 atoms): 53 s on 16 vCPUs (AMD EPYC).", "ωB97M-V single point of the bulk crystal in our DFT code, with a search for lower electronic states (6 atoms): 18 s on one H200."]}